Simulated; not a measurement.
{"formula": "Ac3RuO6(BO3)", "space_group": "P6_3", "property": "relaxed structure and formation energy", "method": {"name": "r²SCAN", "program": "dft", "known_error": "On oxides and halides in our tests, it missed measured formation enthalpies by 0.07 eV per atom and volumes by 1% on average."}, "notes": ["A learned potential took the relaxation's first steps, and DFT finished it. No distortion of lower symmetry was looked for, except any that an order of spins or orbitals brings, so the crystal may be unstable against one.", "The values with spin–orbit coupling rest on a further run, with no atom moved and the spins started along c. All the others leave it out.", "The hull is built from a list of measured and predicted phases of these elements, in the same method. Most of those were relaxed by a learned potential and then loosely by DFT, which in a few left the potential's cell as it was.", "In our tests the cohesive energies of 22 transition metals missed by 0.4 eV per atom on average, and a compound carries its elements' errors in proportion.", "A label such as O1 counts that element's sites, in the structure's order.", "The formation energy is relative to fcc Ac, hcp Ru, α-rhombohedral B and O₂ molecules.", "Our list of phases has no other structure of this formula, so none was compared.", "Actinium has no stable isotope, so this crystal is radioactive.", "Its gap is called direct or indirect in the zone of the magnetic cell, which is twice as large as the crystal's primitive cell and folds its bands.", "The magnetic orders were compared without spin–orbit coupling, which is strong on Ru, and can change which is lowest.", "r²SCAN can choose the wrong magnetic order, or give one to a crystal that really has none."], "caution": "Some of these results are doubtful; see the notes after them.", "values": {"formation_energy_eV_per_atom": -2.844, "energy_above_hull_meV_per_atom": 5, "cohesive_energy_eV_per_atom": 6.32, "band_gap_eV": 0.36, "gap_is_direct": false, "least_direct_gap_eV": 0.46, "density_g_per_cm3": 7.54, "volume_Å3_per_atom": 14.73, "magnetic_order": "antiferromagnetic", "kind_of_order_is_decided_in_this_method": true, "net_moment_μB_per_formula_unit": 0.0, "formation_energy_with_spin_orbit_eV_per_atom": -2.842, "band_gap_with_spin_orbit_eV": 0.34, "dimensions_of_bonding": 3, "is_polar": true, "nearest_neighbours_Å": {"B–O": 1.38, "Ru–O": 1.88, "Ac–O": 2.49}, "neighbours": {"Ac": "8 O at 2.49 to 2.75 Å [1 more O at 3.66 Å]", "Ru": "6 O (3 at 1.88 and 3 at 1.98 Å) [RuO₆ octahedron, angles 82 to 107°]", "B": "3 O at 1.38 Å", "O1": "1 B at 1.38 Å and 3 Ac (1 at 2.56, 1 at 2.71 and 1 at 2.73 Å)", "O2": "1 Ru at 1.98 Å and 3 Ac (1 at 2.55, 1 at 2.60 and 1 at 2.75 Å)", "O3": "1 Ru at 1.88 Å and 2 Ac at 2.49 and 2.52 Å"}, "shortest_distances_of_other_pairs_Å": {"Ac–Ru": 3.64}, "lowest_mixture_of_other_formulas": [{"formula": "Ac3Ru2O10", "space_group": "C2/m", "share_of_atoms": 0.536, "formation_energy_eV_per_atom": -2.457, "structure_is_by_analogy": true}, {"formula": "AcBO3", "space_group": "Pnma", "share_of_atoms": 0.357, "formation_energy_eV_per_atom": -3.366, "structure_is_by_analogy": true}, {"formula": "Ac2O2(O2)", "space_group": "C2/m", "share_of_atoms": 0.107, "formation_energy_eV_per_atom": -3.087, "structure_is_by_analogy": true}], "energy_above_that_mixture_meV_per_atom": 5}, "structure": {"cell": {"a": 9.047, "c": 5.819}, "sites": [["Ac", "6c", 0.0803, 0.3602, 0], ["Ru", "2b", "1/3", "2/3", 0.4549], ["B", "2a", 0, 0, 0.3389], ["O", "6c", 0.0383, 0.1678, 0.3452], ["O", "6c", 0.1437, 0.6194, 0.2428], ["O", "6c", 0.2579, 0.4751, 0.6477]], "relaxed_in": "r²SCAN", "before_relaxation": {"source": "a guess, made by putting other elements into another crystal's structure, and relaxing or resizing it with learned potentials", "space_group": "P6_3", "cell": {"a": 8.966, "c": 5.725}, "sites": [["Ac", "6c", 0.0703, 0.359, 0], ["Ru", "2b", "1/3", "2/3", 0.4445], ["B", "2a", 0, 0, 0.3413], ["O", "6c", 0.0322, 0.1671, 0.3478], ["O", "6c", 0.1399, 0.619, 0.2292], ["O", "6c", 0.2334, 0.4696, 0.6365]]}}, "notes_on_the_results": {"notes": ["Through its 8 O, Ac shares edges with 4 Ac, 2 Ru and 1 B, and corners with 6 Ac, 1 Ru and 1 B. Through its 6 O, Ru shares edges with 6 Ac, and corners with 3 Ac. Through its 3 O, B shares edges with 3 Ac, and corners with 3 Ac.", "In its magnetic order, a distortion strains the crystal by up to 1.0% and shifts atoms by up to 0.09 Å, which is averaged out in the structure that is given. Before that averaging, Ru has 6 O at 1.85 to 2.06 Å.", "Without a U, the gap in r²SCAN of a compound with moments on an open d shell can be several times too narrow."]}, "run_times": {"relaxation_and_ground_state": ["The learned potential PET-MAD, first guess at the structure, which DFT may not use (28 atoms): 14 s on 4 vCPUs (AMD EPYC).", "r²SCAN single point, 3 runs (28 atoms): from 1.9 min (80 k-points, light settings) to 3.3 min (45 k-points, spin-polarised, light settings) on 4 vCPUs (Intel Xeon), summing to 7.8 min.", "r²SCAN single point, 15 runs (spin-polarised): from 30 s (28 atoms, 96 k-points, light settings) to 14 min (56 atoms, 56 k-points) on 16 vCPUs, summing to 63 min.", "r²SCAN relaxation, 5 runs (spin-polarised): from 13 min (28 atoms, 175 k-points, 9 steps) to 2.5 h (56 atoms, 60 k-points, 21 steps) on 16 vCPUs (Intel Xeon), summing to 4.7 h.", "r²SCAN relaxation (56 atoms, 60 k-points, spin-polarised, 19 steps): 4.8 h on 32 vCPUs (Intel Xeon).", "r²SCAN relaxation, with its SCF unconverged (56 atoms, 60 k-points, spin-polarised): 54 min on 16 vCPUs (Intel Xeon).", "r²SCAN single point with band energies, 3 runs (56 atoms, spin-polarised): from 2.4 min (18 k-points, bands at 15 k-points) to 27 min (56 k-points, bands at 82 k-points) on 16 vCPUs, summing to 45 min.", "r²SCAN+SOC single point with band energies (56 atoms, 18 k-points, bands at 15 k-points): 56 min on 16 vCPUs (Intel Xeon).", "Together these used 287 vCPU-hours."]}}